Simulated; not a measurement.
{"step": "Rh(MeCp)(chd)* → Rh(cyclo[CH2CHCHCHCHCH])(MeCp)* + H*", "covered_by": "O*, 12 in the cell, or 7.6 a nm²", "abbreviations": {"MeCp": "methylcyclopentadienyl, C6H7", "chd": "1,3-cyclohexadiene, C6H8"}, "face": "Rh(111)", "about": "Part of a network of reactions for the thermal atomic layer deposition of Rh on itself. The slab was cut from the crystal at rev-vdW-DF2's lattice (a = 3.811 Å), and is 6.6 Å thick, with its lowest 50% of atoms held. In rev-vdW-DF2's tests of this slab with Cl, CO and an adatom, a finer k-mesh than the energies' moved an energy of adsorption by up to 0.01 eV (0.6%), a wider cell (where the site was the same) by 0.04 eV (2.1%), and more held layers by 0.06 eV (3.0%), where the percentages are of those energies' mean size. The clean slab has no moment in rev-vdW-DF2, but r²SCAN+rVV10 has a magnetic state that is 3 meV an atom lower, which isn't used.", "method": "Plane-wave PAW DFT in our DFT code. rev-vdW-DF2 made the structures and vibrations, from starts that learned potentials proposed, and r²SCAN+rVV10, optB88-vdW and RPBE are single points on those structures. optB88-vdW is close kin to rev-vdW-DF2, so their agreement shows little. RPBE has no dispersion, so it binds large fragments too weakly, to the slab and to each other. A star marks what is adsorbed. Energies are electronic, with no zero-point energy unless they say so. PET-MAD ran with D3 dispersion. The slab is Rh100, with its lowest 50 atoms held, in a cell of 1.57 nm² by 27.5 Å, with a dipole correction. Its k-mesh is 2×2 shifted for structures and 3×3 for energies, which are extrapolated from a Gaussian smearing of 0.2 eV. Each energy had a search for lower electronic states. rev-vdW-DF2's also tested for a magnet, and the other methods have spin only where it found one. In a bond or a structure the slab's atoms are marked (s) and the layer's (l), and z is from the slab's highest atom under the layer alone. Atoms count as bonded within 1.22 times the sum of their covalent radii plus 0.1 Å, and hollows of different stacking aren't told apart. Wavenumbers are with the slab held still, so by the reduced mass the stretch of a bond to one of its atoms is too low, by up to about half where that atom is much the lighter. The layer is held still too, so the stretch of a heavy atom's bond to one of its light atoms can be several times too low. The layer's copies are spectators, and whatever the equation names is added to them. Every structure has that same count, which stay whole on the slab but are arranged anew, and its energy is taken against the layer alone, as its own search arranged it, which needn't be the lowest way. What is added can squeeze the spectators into the rest of a small cell, which can cost more than on a wide face at this coverage. Only a metal atom that is added, bare or in a complex, may bond to spectators, and not if one of its ligands is their like. Any other bond to one counts as another species, and so as another step. Whether such a layer would form, or last at a process's temperature, isn't tested here. Each reactant and product is at its lowest found, in a cell of its own with the whole layer. But Rh(MeCp)(chd)* was sought by landing the free molecule, so a lower form may lie behind a barrier. A path may pass through such a form, and the values still count from the given one.", "the_layer_alone_in_rev-vdW-DF2": {"copies_by_their_bonds": {"O to 3 Rh": 12}}, "search": "The learned potential PET-MAD began 18 scans and 40 guesses with the bonds half made, tried tops in 64 further arrangements of the spectators, and refined the lowest. DFT tried 3 of its lowest paths, and a lower one may exist. Moves between sites, of the spectators too, are taken to be faster than the step.", "known_errors": ["Against 15 barriers of small molecules on Ru, Rh, Ir and NiAl, derived from measurements (three are those of functionals that match molecular beams, one of them RPBE), the mean absolute error was 0.41 eV (46% of the mean size) in rev-vdW-DF2, 0.50 (55%) in r²SCAN+rVV10, 0.35 (39%) in optB88-vdW and 0.16 (18%) in RPBE. On average rev-vdW-DF2 put the 7 from the gas 0.56 eV (77%) too low, the 5 splittings on the surface 0.29 eV (31%) too low and the 3 recombinations 0.28 eV (22%) too high. In rev-vdW-DF2, 29 differences between them of over 0.2 eV (0.87 on average) were 58% off, and 86% had the right sign. So rev-vdW-DF2 missed our pass mark (0.2 eV and 25%, with differences under 50% off and 85% right in sign). RPBE met it. Trends between faces are barely tested. No measured case had a halogen, a precursor or a large ligand, or was on Mo or a silicide.", "In all 26 whole reactions that were checked against tabulated enthalpies (of metal halides, carbonyls and RuO₄), all four methods put the way from the gaseous precursor to the film too far uphill, by a mean 1.6 to 1.9 eV a molecule (47% to 57% of the mean size). Their spread doesn't show this error, and how it's shared among the steps is unknown.", "That check is of clean faces. Among spectators only two values were checked, water's binding among O on Ru and CO's barrier to burning among O on Rh (with 0.44 of a layer, against the measured 0.5), and the mean absolute error was 0.18 eV (20% of the mean size) in rev-vdW-DF2, 0.33 (37%) in r²SCAN+rVV10, 0.18 (21%) in optB88-vdW and 0.27 (30%) in RPBE. These are too few for a pass.", "A lower arrangement may exist. A fragment that is no step's reactant has seldom had such a start.", "Of 161 random states and tops on covered faces, a search twice as long from another seed found one lower by over 0.1 eV for 29 (18%), by 1.12 eV at most, and only a higher one for 25. It found one for 1 of the 2 that had none.", "In 14 random cases with no spin in the narrower cells, VASP's r²SCAN+rVV10 gave the saddles' heights over their two ends within 0.008 eV of this program's on average (1.0% of their mean size), and 0.04 eV at worst."], "outcome": "The top is a saddle that was converged on DFT's forces, with a negative curvature along its mode. DFT relaxations from its two sides gave the structures before and after it. Those could stop at 0.05 eV/Å, so either may be a shelf and no true minimum.", "top_above_the_reactants_eV": {"covered": {"rev-vdW-DF2": 0.62, "r²SCAN+rVV10": 0.57, "optB88-vdW": 0.72, "RPBE": 0.88, "range": "0.31 eV, 44% of their mean size (0.15 eV without RPBE)"}, "clean": {"rev-vdW-DF2": 0.72, "r²SCAN+rVV10": 0.77, "optB88-vdW": 0.74, "RPBE": 0.61}}, "top_above_the_free_molecule_eV": {"covered": {"rev-vdW-DF2": -0.54, "r²SCAN+rVV10": -0.76, "optB88-vdW": -0.71, "RPBE": 0.97, "range": "1.73 eV, 232% of their mean size (0.22 eV without RPBE)", "signs": "differ, but only by RPBE's"}, "clean": {"rev-vdW-DF2": -0.63, "r²SCAN+rVV10": -0.96, "optB88-vdW": -0.63, "RPBE": 1.12}}, "rise_of_the_top_from_the_clean_face_eV": {"rev-vdW-DF2": 0.09, "r²SCAN+rVV10": 0.19, "optB88-vdW": -0.08, "RPBE": -0.15, "range": "0.34 eV, 267% of their mean size (0.27 eV without RPBE)", "signs": "differ"}, "rates": {"about": "By transition-state theory, at kT/h over the highest in free energy of the top and the two sides, with no tunnelling, diffusion or count of equivalent paths. Where two fragments meet, a constant is per site, and is to be multiplied by both coverages. The adsorbate's atoms vibrate harmonically on a rigid slab, with imaginary modes and those under 50 cm⁻¹ raised to that, which understates the entropy of what is loosely bound. They leave out the layer's own vibrations and the entropy of its arrangements. The products apart have no energy here, so no rise to them is counted.", "°C": [200, 300, 400], "forward": {"rev-vdW-DF2_zero_point_change_to_the_top_eV": -0.14, "rev-vdW-DF2_prefactor_over_the_top_at_300_°C_per_s": "1.8e+12", "log10_rate_constant_per_s": {"rev-vdW-DF2": [7.2, 8.1, 8.7], "r²SCAN+rVV10": [7.7, 8.5, 9.1], "optB88-vdW": [6.1, 7.2, 8.0], "RPBE": [4.4, 5.8, 6.8], "range": [3.3, 2.7, 2.3], "range_without_RPBE": [1.6, 1.3, 1.1]}}, "from_the_gas": {"about": "Of an ideal gas that is trapped at every collision, and then either leaves or takes this step, on 15 sites a nm². It assumes a free way to where the path begins, which may be a ready hole in the layer, so the real chance may be orders of magnitude lower.", "collisions_per_site_and_s_at_10_Pa": [5000.0, 4500.0, 4200.0], "log10_chance_per_collision_if_the_way_in_is_free": {"rev-vdW-DF2": [0.0, -0.1, -0.3], "r²SCAN+rVV10": [0.0, 0.0, 0.0], "optB88-vdW": [0.0, 0.0, 0.0], "RPBE": [-14.4, -12.7, -11.4], "range": [14.4, 12.7, 11.4], "range_without_RPBE": [0.0, 0.1, 0.3]}}}, "in_rev-vdW-DF2": {"apart": {"Rh(MeCp)(chd)*": "no bond to the slab"}, "along_the_path": {"before": {"eV_against_the_top_on_the_structures_mesh": -0.38, "parting_C21–H23_Å": 1.11, "bonded": "no bond to the slab"}, "top": {"eV_against_the_top_on_the_structures_mesh": 0.0, "parting_C21–H23_Å": 1.54, "bonded": "H to 1 Rh"}, "after": {"eV_against_the_top_on_the_structures_mesh": -0.65, "parting_C21–H23_Å": 3.35, "bonded": "H to 3 Rh"}}, "at_the_top": {"bonds_to_the_slab_Å": {"H23–Rh(s)": [1.68]}, "own_bonds_Å": {"Rh1–C6": 2.26, "C2–C6": 1.49, "Rh1–C7": 2.2, "C6–C7": 1.44, "Rh1–C9": 2.2, "C7–C9": 1.44, "Rh1–C11": 2.19, "C9–C11": 1.43, "Rh1–C13": 2.22, "C6–C13": 1.43, "C11–C13": 1.44, "Rh1–C15": 2.16, "Rh1–C17": 2.16, "C15–C17": 1.43, "Rh1–C19": 2.15, "C17–C19": 1.43, "Rh1–C21": 2.51, "C19–C21": 1.43, "C21–C24": 1.52, "Rh1–C27": 2.22, "C15–C27": 1.42, "C24–C27": 1.51}, "bader_charge_e": 0.74, "bader_charges_e": {"Rh1": 0.53, "C2": 0.04, "C6": -0.04, "C7": -0.09, "C9": -0.09, "C11": -0.09, "C13": -0.09, "C15": -0.07, "C17": -0.07, "C19": -0.12, "C21": -0.07, "C24": 0.08, "C27": -0.08}, "work_function_eV": {"the_layer_alone": 6.37, "with_it": 4.1}, "wavenumbers_cm-1": "606i 18 31 31 46 57 61 90 122 131 150 184 237 304 310 340 371 376 399 431 462 538 550 574 580 596 615 667 735 795 805 813 821 844 867 876 882 898 911 917 923 955 962 995 1008 1015 1019 1030 1045 1078 1111 1117 1187 1213 1219 1283 1292 1316 1332 1358 1369 1369 1373 1413 1424 1429 1433 1439 1461 1475 2914 2944 2969 3007 3012 3041 3042 3074 3089 3101 3118 3132 3143 3156", "to_the_nearest_spectators_Å": ["H20–O(l) 2.25", "H26–O(l) 2.40", "H18–O(l) 2.60"], "structure_Å": "Rh1 0.00 0.00 4.66; C2 3.32 0.40 4.28; H3 3.25 0.65 3.21; H4 4.19 0.94 4.69; H5 3.52 -0.68 4.37; C6 2.08 0.80 5.01; C7 1.18 1.85 4.62; H8 1.28 2.46 3.72; C9 0.15 1.97 5.62; H10 -0.66 2.70 5.62; C11 0.38 0.96 6.60; H12 -0.23 0.77 7.48; C13 1.57 0.24 6.22; H14 2.00 -0.60 6.76; C15 -0.68 -2.03 4.39; H16 -0.26 -2.83 5.01; C17 0.01 -1.61 3.22; H18 0.92 -2.10 2.88; C19 -0.44 -0.40 2.60; H20 0.24 0.13 1.93; C21 -1.74 0.14 2.86; H22 -1.86 1.23 2.79; H23 -2.39 0.05 1.46; C24 -2.70 -0.66 3.73; H25 -3.45 0.00 4.17; H26 -3.23 -1.43 3.14; C27 -1.81 -1.28 4.79; H28 -2.24 -1.46 5.78; Rh(s) -3.11 -0.39 0.01; O(l) 2.12 1.10 1.16; O(l) -4.53 -1.23 1.13; O(l) 2.11 -3.65 1.16"}}, "notes": ["Rh(MeCp)(chd)* is bound differently on the clean face (C to 1 Rh (×4)), so the two faces' values are of unlike states."], "doubts": ["The barrier to getting through the layer from the gas has no estimate here, and may be what limits this step.", "Some of these results are doubtful; see the notes after them."], "notes_on_the_results": {"doubts": ["Rh(MeCp)(chd)* has no bond to the surface, but a Bader charge of +0.54 e in rev-vdW-DF2. The energy of such a transfer of charge depends on the cell's area, and these functionals tend to overstate it."]}, "run_times": ["a search for a fragment's layers with the learned potential PET-MAD (133 atoms): 1,316 s on 16 vCPUs (AMD EPYC).", "anneals by molecular dynamics, and relaxations with a learned potential, and not DFT (112 atoms): 91 s on one shared H100.", "relaxations with a learned potential, and not DFT (112 atoms): 1 s on one shared H100.", "rev-vdW-DF2 relaxation of a slab in our DFT code, 5 runs (112 atoms): 83 to 113 s each on 16 vCPUs (AMD EPYC).", "rev-vdW-DF2 single point on a slab in our DFT code, with a search for lower electronic states, 4 runs (112 to 140 atoms): 72 to 1,180 s each on 16 vCPUs (AMD EPYC).", "a search for a fragment's poses with the learned potential PET-MAD (128 atoms): 1,132 s on 16 vCPUs (AMD EPYC).", "a search for a step's saddles with the learned potential PET-MAD, 2 runs (128 to 140 atoms): 2,153 to 2,730 s each on 16 vCPUs (AMD EPYC).", "a search for a fragment's poses among spectators with the learned potential PET-MAD (140 atoms): 518 s on 16 vCPUs (Intel Xeon).", "rev-vdW-DF2 search for a saddle and its ends in our DFT code, with the learned potential PET-MAD choosing the steps (140 atoms): 6,470 s on 16 vCPUs (Intel Xeon).", "r²SCAN+rVV10 single point on a slab in our DFT code, with a search for lower electronic states, 2 runs (112 to 140 atoms): 408 to 860 s each on 16 vCPUs (AMD EPYC, Intel Xeon).", "optB88-vdW single point on a slab in our DFT code, with a search for lower electronic states, 2 runs (112 to 140 atoms): 104 to 218 s each on 16 vCPUs (AMD EPYC, Intel Xeon).", "RPBE single point on a slab in our DFT code, with a search for lower electronic states, 2 runs (112 to 140 atoms): 100 to 412 s each on 16 vCPUs (AMD EPYC, Intel Xeon).", "rev-vdW-DF2 force constants of an adsorbate by finite differences in our DFT code, 5 runs (140 atoms): 1,266 to 5,249 s each on 16 vCPUs (AMD EPYC, Intel Xeon)."]}